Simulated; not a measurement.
{"formula": "MgPt2P", "space_group": "Pnma", "property": "plasma frequency and Fermi velocity", "method": {"name": "r²SCAN", "program": "The DFT code and BoltzTraP2 26.3.1", "known_error": "In our tests on 28 metals, its plasma frequencies missed the measured ones by 13% in the median and were mostly too high, most of all in the magnets Fe and FeSn, at 1.7 and 2.6 times the measured."}, "notes": ["BoltzTraP2 interpolated the bands from 360 irreducible k-points. The sums over the Fermi surface are at 300 K, without spin–orbit coupling. The plasma frequency is Drude's, unscreened. All electrons are taken to have one mean free path λ, which isn't calculated. Correlations that make electrons heavier are left out."], "structure": {"cell": {"a": 6.72, "b": 6.792, "c": 5.509}, "sites": [["Mg", "4c", 0.0151, 0.25, 0.1557], ["Pt", "8d", 0.2045, 0.0426, 0.5701], ["P", "4c", 0.3646, 0.25, 0.8682]], "relaxed_in": "r²SCAN", "starting_structure": "a calculated one from the Alexandria database"}, "values": {"plasma_frequency_eV": 2.83, "rms_fermi_velocity_1e5_m_per_s": 4.82, "resistivity_times_mean_free_path_1e-16_ohm_m2": 32.3, "lowest_plasma_frequency_eV": 1.58, "highest_plasma_frequency_eV": 3.77, "resistivity_times_mean_free_path_along_best_axis_1e-16_ohm_m2": 19.1, "resistivity_times_mean_free_path_along_worst_axis_1e-16_ohm_m2": 85.2}, "ground_state": {"method": "r²SCAN", "program": "dft", "energy_above_hull_meV_per_atom": 93, "magnetic_order": "none"}, "notes_on_the_results": {"notes": ["The plasma frequency is 3.77 eV along b, 2.69 along c and 1.58 along a, with a root mean square of 2.83. On their own k-mesh, these sums have 0.21 states per eV and atom at the Fermi level.", "The resistivity times λ is 19.1 × 10⁻¹⁶ Ω m² along b, 34.7 along c and 85.2 along a, with a harmonic mean of 32.3."]}, "run_times": {"this_property": ["r²SCAN single point with band energies, 5 runs (16 atoms, 160 k-points): from 8 s (bands at 63 k-points) to 38 s (bands at 320 k-points) on 16 vCPUs, summing to 1.8 min.", "BoltzTraP2, band interpolation and Boltzmann transport, 3 runs (16 atoms, 7 bands): from 3 s (63 irreducible k-points) to 4 s (360 irreducible k-points) on 4 vCPUs (AMD EPYC), summing to 11 s.", "Together these used 30 vCPU-minutes."]}}